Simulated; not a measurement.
{"property": "formation energy and charge levels of a defect in a 2D semiconductor or insulator", "host": "monolayer PtSe₂ (1T)", "formula": "PtSe2", "defect": "Te on a site of Se beside a vacancy on a site of Se in the same plane of atoms", "symbol": "Te_Se–v_Se", "series": ["Atoms on a site of Se, beside a vacancy on a site of Se in the same plane of atoms, in monolayer PtSe₂, with what is put in changing", "Monolayers with Te on the site of an anion beside a vacancy on the site of an anion in the same plane of atoms, with the host changing"], "method": "Plane-wave PAW DFT in our DFT code, on a free-standing monolayer that repeats only in its plane, with no symmetry and no vibrations. r²SCAN+rVV10 made 73 rough relaxations in a cell of 36 sites at one k-point, from different sites, remade bonds, random moves and net spins, and from the lowest neutral shapes among 120 relaxations in a learned potential. The search had no starts from the learned potential PET-MAD. In 3,051 other cases its starts gave a neutral form over 0.1 eV (4% of a typical gap) below the other first starts' in 1.0%, and such a form of another defect in 2.4%. That test covered only neutral states. r²SCAN+rVV10 relaxed the lowest few at each charge in the main cell of 75 sites at Γ, and HSE06, which has no dispersion here, relaxed the lowest few of those, and each charge's shape at the next. r²SCAN+rVV10 also tried HSE06's lowest. rev-vdW-DF2 relaxed only r²SCAN+rVV10's lowest, or failing that HSE06's. Each of these three functionals has its own lattice, which is held. Forces were brought under 0.025 eV/Å. The charges from −2 to +2 were tried. The screened hybrid is a single point on HSE06's structure. It is r²SCAN with a share of exact exchange that follows the sheet's calculated screening, from 6% at short range to 100% at long range. Spin–orbit coupling is only in the values that name it, which are single points with any moment along the normal. Each listed charge's lowest state in the main cell was tested by our DFT code's search for lower electronic states. A charged cell is corrected to a lone defect by our own form of the dielectric-slab correction (after Komsa and others, Phys. Rev. X 4, 031044), with r²SCAN+rVV10's static polarisabilities and the far atoms' potentials.", "lab_check_and_known_error": "This kind missed its lab check for levels, sites and ionisation energies, and passed it for the type of doping. The levels were measured by tunnelling in Mo and W dichalcogenides on substrates, while these sheets are free, and are themselves uncertain by 0.1 to 0.35 eV. With spin–orbit shifts added, HSE06's one-electron levels missed 21 measured depths by 0.30 eV on average (14% of the gap, against a mark of 10%), mostly by being shallower, and ordered 87% of clearly different pairs rightly. Its charge transition levels missed 12 by 0.29 eV (15%), the screened hybrid's by 0.27 (14%), and both ordered only 55% rightly. HSE06 had the measured type of doping in 24 of 26 cases, and the site, shape or spin in 10 of 14, some of them measured on thicker crystals, and two hosts' ionisation energies missed by 3% on average. Before doubtful measurements were set aside those were 25 of 29, 10 of 15 and, for three hosts, 6%. No formation energy was checked against a measurement. In r²SCAN+rVV10, and mostly in Mo and W dichalcogenides, a cell about twice as large moved formation energies and levels by 0.02 eV on average (under 1% of the mean energy or gap), though a shallow carrier's can move by 0.2. In that functional VASP repeated 49 formation energies to 0.02 eV on average (0.7% of their mean size), and 99 levels to under 0.01 eV (0.3% of the gap). In 59 cases from across this kind, a search with three times the starts found an HSE06 state that was over 0.1 eV lower (4% of a typical gap) at 10 of 195 charges, by up to 0.85 eV, though at none in a Mo or W dichalcogenide.", "definitions": "A defect counts as named while its guests stay near their sites and no other atom leaves its own by most of a bond. Other defects of the same atoms, such as swaps, weren't searched in full. Charge transition levels are thermodynamic, between the lowest shapes and spins found at each charge, and include the weakly screened energy of charging a sheet in vacuum. Of the band gaps, only the screened hybrid's and G₀W₀'s have that energy too, so a level just beyond another method's edge (a negative depth) can be inside a free sheet's gap. The screened hybrid's depths can be a few tenths of an eV too large, as its gap is mostly wider than G₀W₀'s and lacks spin–orbit coupling. A substrate or a dielectric would narrow the gap, and make donors and acceptors shallower. A carrier spreads over the cell if its mean weight on the outer half of the atoms is over 60% of that on all. A charge that is only such a carrier isn't counted, and a method that doesn't hold a charge has no value for its levels. A defect that is positive at mid-gap acts as a donor, and one that is negative as an acceptor, while a neutral one may still be a deep trap. There two charges are given where a level lies within 0.1 eV, and a neutral defect's spread carrier counts as given up. The screening length is 2π times the in-plane polarisability. One-electron levels are Kohn–Sham eigenvalues above that method's valence band, aligned by the far atoms with no charge correction. They're among the ten bands on either side of the last filled one, less those that spread over the cell. Without spin or spin–orbit coupling each holds two electrons. HSE06's solid reservoirs have r²SCAN+rVV10's cells, which are scaled to its own minimum unless they hold layers, chains or molecules. In a limit that is rich in one of the host's elements, the monolayer sets the other's, and no further compound is considered. A method in which the monolayer is unstable against its elements has no such limits. Heights count from the bent sheet, and nearest atoms are in Å from the defect's middle, with z along the normal. Moments are Hirshfeld's. A small v is a vacancy.", "notes": ["HSE06 suits metals poorly, so its formation energies that rest on metallic Pt are less sure, though the levels don't rest on that. In HSE06, r²SCAN+rVV10 and rev-vdW-DF2 that metal has a cohesion of about 4.9, 6.1 and 5.9 eV an atom.", "In HSE06 the level to the charge +2 lies well inside the valence band, and isn't listed.", "In HSE06 the level to the charge -2 lies well inside the conduction band, and isn't listed."], "host_values": {"lattice_constants_Å": {"HSE06": [3.692], "r²SCAN+rVV10": [3.684], "rev-vdW-DF2": [3.719]}, "bonds_in_HSE06_Å": {"Pt–Se": [2.5]}, "band_gap_eV": {"HSE06": 1.98, "screened hybrid": 2.47, "r²SCAN+rVV10": 1.57, "rev-vdW-DF2": 1.3, "r²SCAN+rVV10 with spin–orbit coupling": 1.4, "G₀W₀ from r²SCAN, on HSE06's structure": 2.35}, "valence_band_from_the_vacuum_eV": {"HSE06": -6.13, "screened hybrid": -6.44, "r²SCAN+rVV10": -5.95, "rev-vdW-DF2": -5.86, "r²SCAN+rVV10 with spin–orbit coupling": -5.75}, "static_screening_length_in_r²SCAN+rVV10_Å": 45.9, "formation_energy_eV_per_formula_unit": {"HSE06": -1.55, "r²SCAN+rVV10": -1.06, "rev-vdW-DF2": -0.88}}, "formation_energy_when_neutral_eV": {"caution": "Some of these results are doubtful; see the notes after them.", "from solid Te (P3_121) and solid Se (P3_121)": {"HSE06": 2.17, "r²SCAN+rVV10": 2.19, "rev-vdW-DF2": 1.93}, "on the two limits": "They are lower bounds, since a guest's own compounds with the host's elements may form first, which can raise them by several eV.", "Pt-rich, with Te from solid Te (P3_121)": {"HSE06": 0.62, "r²SCAN+rVV10": 1.12, "rev-vdW-DF2": 1.05}, "Se-rich, with Te from solid Te (P3_121)": {"HSE06": 2.17, "r²SCAN+rVV10": 2.19, "rev-vdW-DF2": 1.93}, "notes_on_the_results": {"caution": ["The defect overlaps its images, so this value depends on the cell's size. In r²SCAN+rVV10 it moves by +0.13 eV from Γ to the zone's boundary."]}}, "energy_to_part_it_into_its_two_neutral_defects_eV": {"HSE06": 0.06, "r²SCAN+rVV10": 0.06, "rev-vdW-DF2": 0.05}, "charge_with_the_Fermi_level_at_mid_gap": {"HSE06": "0", "screened hybrid": "0", "r²SCAN+rVV10": "0", "rev-vdW-DF2": "0"}, "charges_stable_within_the_gap": {"HSE06": [1, 0, -1], "screened hybrid": [1, 0, -1]}, "charge_transition_levels": [{"transition": "(+1/0)", "from_the_vacuum_eV": {"HSE06": -5.83, "screened hybrid": -5.88, "r²SCAN+rVV10": -5.89, "rev-vdW-DF2": -5.89, "r²SCAN+rVV10 with spin–orbit coupling": -5.86}, "above_the_valence_band_eV": {"HSE06": 0.31, "screened hybrid": 0.56, "r²SCAN+rVV10": 0.06, "rev-vdW-DF2": -0.03, "r²SCAN+rVV10 with spin–orbit coupling": -0.11}, "below_the_conduction_band_eV": {"HSE06": 1.67, "screened hybrid": 1.91, "r²SCAN+rVV10": 1.52, "rev-vdW-DF2": 1.34, "r²SCAN+rVV10 with spin–orbit coupling": 1.51}}, {"transition": "(0/-1)", "from_the_vacuum_eV": {"HSE06": -4.59, "screened hybrid": -4.58, "r²SCAN+rVV10": -4.47, "rev-vdW-DF2": -4.47, "r²SCAN+rVV10 with spin–orbit coupling": -4.46}, "above_the_valence_band_eV": {"HSE06": 1.55, "screened hybrid": 1.87, "r²SCAN+rVV10": 1.48, "rev-vdW-DF2": 1.39, "r²SCAN+rVV10 with spin–orbit coupling": 1.29}, "below_the_conduction_band_eV": {"HSE06": 0.43, "screened hybrid": 0.61, "r²SCAN+rVV10": 0.1, "rev-vdW-DF2": -0.09, "r²SCAN+rVV10 with spin–orbit coupling": 0.11}}], "agreement_of_the_methods": "HSE06, r²SCAN+rVV10 and rev-vdW-DF2 agree on the sign of the formation energy from the elements, and span 0.26 eV, or 12% of the largest. HSE06, screened hybrid, r²SCAN+rVV10 and rev-vdW-DF2 agree on its charge at mid-gap. From the vacuum, the 4 functionals' (+1/0) levels span 0.06 eV, or 3% of HSE06's gap. From the vacuum, the 4 functionals' (0/-1) levels span 0.12 eV, or 6% of HSE06's gap.", "states": [{"charge": 1, "method": "HSE06", "net_spin_μB": 1, "structure": "One Te lies 0.20 Å outwards and 0.09 Å sideways from a site of Se, with 3 Pt at 2.63 (×2) and 2.66 Å. A site of Se is empty, and around it Pt–Pt is 3.60 and 3.67 (×2) Å, against 3.69 Å in the perfect sheet. The two sites are 3.70 Å apart, in one plane of atoms.", "largest_moments_μB": ["Se 0.13", "Se 0.12", "Se 0.11", "Pt 0.10", "Pt 0.10", "Pt 0.10"], "Bader_charges_e": ["Te +0.35"], "one_electron_levels_in_the_gap_eV": {"HSE06": ["0.28: up, filled, 64% on Se, 32% on Pt", "1.37: up, empty, 54% on Se, 44% on Pt", "1.42: up, empty, 55% on Se, 44% on Pt", "0.78: down, empty, 60% on Se, 37% on Pt", "1.69: down, empty, 55% on Se, 43% on Pt", "1.73: down, empty, 56% on Se, 43% on Pt"], "r²SCAN+rVV10 with spin–orbit coupling": ["0.04: filled", "0.23: empty", "0.79: empty", "0.97 (×2): empty", "1.14: empty"]}, "charge_correction_eV": 0.73, "nearest_atoms": ["Te 0.90 -1.56 1.53", "Pt -0.95 -0.51 -0.01", "Pt 0.93 -3.78 0.07", "Pt 2.81 -0.54 0.05", "Pt 0.94 2.63 -0.04", "Pt -2.74 2.61 -0.08", "Se -0.88 -2.68 -1.21", "Se 2.77 -2.69 -1.23", "Se 0.94 0.49 -1.26", "Se -0.89 3.68 -1.33", "Se -2.77 0.51 -1.36", "Se -2.72 4.70 1.28", "Se -4.55 1.57 1.26", "Se 0.92 4.73 1.29", "Se -2.77 -1.58 1.30", "Se 2.77 1.61 1.31", "Se 2.79 -4.85 1.34", "Se 4.66 -1.62 1.34", "Se -0.92 -4.86 1.35"]}, {"charge": 0, "method": "HSE06", "net_spin_μB": 0, "structure": "One Te lies 0.20 Å outwards and 0.12 Å sideways from a site of Se, with 3 Pt at 2.62 (×2) and 2.66 Å. A site of Se is empty, and around it Pt–Pt is 3.53 and 3.60 (×2) Å, against 3.69 Å in the perfect sheet. The two sites are 3.70 Å apart, in one plane of atoms.", "Bader_charges_e": ["Te +0.33"], "one_electron_levels_in_the_gap_eV": {"HSE06": ["0.50: filled, 61% on Se, 36% on Pt", "1.65: empty, 55% on Se, 44% on Pt", "1.69: empty, 55% on Se, 44% on Pt"], "r²SCAN+rVV10 with spin–orbit coupling": ["0.22 (×2): filled", "1.04 (×2): empty", "1.19 (×2): empty"]}, "nearest_atoms": ["Te 0.90 -1.55 1.50", "Pt -0.95 -0.49 -0.04", "Pt 0.93 -3.78 0.07", "Pt 0.91 2.60 -0.07", "Pt -2.70 2.58 -0.10", "Pt 2.81 -0.55 0.01", "Se 2.77 -2.70 -1.24", "Se -0.88 -2.69 -1.25", "Se 0.93 0.48 -1.31", "Se -0.89 3.66 -1.36", "Se -2.76 0.50 -1.40", "Se -2.70 4.67 1.27", "Se -2.76 -1.57 1.28", "Se 0.91 4.70 1.28", "Se -4.53 1.54 1.25", "Se 2.75 1.58 1.29", "Se 2.80 -4.86 1.34", "Se -0.92 -4.85 1.35", "Se 4.66 -1.63 1.31"]}, {"charge": -1, "method": "HSE06", "net_spin_μB": 1, "structure": "One Te lies 0.20 Å outwards and 0.09 Å sideways from a site of Se, with 3 Pt at 2.62 (×2) and 2.65 Å. A site of Se is empty, and around it Pt–Pt is 3.59, 3.67 and 3.70 Å, against 3.69 Å in the perfect sheet. The two sites are 3.69 Å apart, in one plane of atoms.", "largest_moments_μB": ["Se 0.35", "Pt 0.35", "Pt 0.34", "Se 0.34", "Pt -0.27", "Se -0.27"], "Bader_charges_e": ["Te +0.29"], "one_electron_levels_in_the_gap_eV": {"HSE06": ["0.29: up, filled, 68% on Se, 29% on Pt", "0.80: up, filled, 60% on Se, 39% on Pt", "1.84: up, empty, 54% on Se, 44% on Pt", "0.56: down, filled, 61% on Se, 36% on Pt", "1.75: down, empty, 56% on Se, 44% on Pt"], "r²SCAN+rVV10 with spin–orbit coupling": ["0.25: filled", "0.43: filled", "0.82: filled", "1.19: empty", "1.24: empty"]}, "charge_correction_eV": 0.73, "nearest_atoms": ["Te 0.90 -1.56 1.52", "Pt -0.96 -0.52 0.00", "Pt 0.93 -3.78 0.08", "Pt 2.81 -0.54 0.04", "Pt 0.95 2.62 -0.02", "Pt -2.75 2.60 -0.06", "Se 2.76 -2.69 -1.22", "Se 0.92 0.49 -1.23", "Se -0.89 3.64 -1.29", "Se -0.89 -2.75 -1.26", "Se -2.76 0.50 -1.34", "Se -2.74 4.70 1.26", "Se -2.79 -1.58 1.30", "Se 0.94 4.73 1.27", "Se -4.58 1.57 1.24", "Se 2.79 1.61 1.29", "Se 2.80 -4.84 1.36", "Se -0.93 -4.84 1.36", "Se 4.67 -1.62 1.32"], "next_states_found": [{"higher_by_eV": {"HSE06": 0.23}, "net_spin_μB": 3, "structure": "One Te lies 0.19 Å outwards and 0.05 Å sideways from a site of Se, with 3 Pt at 2.60 and 2.63 (×2) Å. A site of Se is empty, and around it Pt–Pt is 3.66 and 3.73 (×2) Å, against 3.69 Å in the perfect sheet. The two sites are 3.69 Å apart, in one plane of atoms."}]}], "run_times": ["r²SCAN+rVV10 single point in our DFT code (36 atoms): 16 s on 4 vCPUs (AMD EPYC).", "r²SCAN+rVV10 rough relaxations of the search, up to eight in turn, in our DFT code, 18 runs (35 atoms): 48 to 1,267 s each on 4 vCPUs (AMD EPYC 9755).", "relaxations with a learned potential, and not DFT (35 atoms): 5 s on one shared H100.", "r²SCAN+rVV10 single point in our DFT code, 7 runs (74 to 75 atoms): 33 to 189 s each on 16 vCPUs (AMD EPYC, AMD EPYC 9755).", "r²SCAN+rVV10 relaxation in our DFT code, 9 runs (74 atoms): 130 to 502 s each on 16 vCPUs (AMD EPYC 9755, Intel Xeon Platinum 8488C).", "HSE06 single point in our DFT code (75 atoms): 15 s on one H200.", "HSE06 relaxation in our DFT code, 11 runs (74 atoms): 10 to 21 s each on one H100.", "HSE06 search for a lower electronic state in our DFT code, 6 runs (74 atoms): 25 to 61 s each on one H100.", "r²SCAN+rVV10 search for a lower electronic state in our DFT code, 6 runs (74 atoms): 340 to 1,292 s each on 16 vCPUs (AMD EPYC 9755).", "screened hybrid single point in our DFT code (75 atoms): 23 s on one H200.", "screened hybrid single point with a search for a lower electronic state in our DFT code, 5 runs (74 atoms): 38 to 91 s each on one H100.", "rev-vdW-DF2 single point in our DFT code (75 atoms): 21 s on 16 vCPUs (AMD EPYC).", "rev-vdW-DF2 relaxation with a search for a lower electronic state in our DFT code, 5 runs (74 atoms): 61 to 269 s each on 16 vCPUs (AMD EPYC 9755, Intel Xeon 6975P-C).", "r²SCAN+rVV10 spin–orbit single point in our DFT code (75 atoms): 12 s on one H100.", "r²SCAN+rVV10 spin–orbit single point with a search for a lower electronic state in our DFT code, 5 runs (74 atoms): 18 to 48 s each on one H100."]}